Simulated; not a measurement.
{"formula": "Ba6In2Bi", "space_group": "Immm", "property": "electric field gradients and quadrupole couplings", "method": {"name": "r²SCAN", "program": "dft", "known_error": "In our tests on 74 crystals, none a known magnet or with a U, 83 quadrupole couplings lay typically 10% from the measured ones, but small ones can be far off, and in four salts with nearly degenerate d orbitals Fe's Mössbauer splittings were mostly 1.6 to 3 times too large."}, "notes": ["The gradients are for atoms at rest. Vzz is the tensor's principal value of largest size. A coupling is the size of eQVzz/h, for the isotope's tabulated quadrupole moment Q (Stone, IAEA, INDC(NDS)-0833, 2021, and for Bi arXiv:2503.19488). A site's number counts its element's sites in the structure's order. The gradients are calculated with harder PAW data than usual, which can change the gradients at elements other than Bi by about a tenth.", "Spin–orbit coupling is left out, which can move the gradients at and beside In and Bi. In our tests it moved some heavy elements' by next to nothing, and Bi's in Bi₂Se₃ by over half.", "The gradients are those of the magnetic state, whose order, uneven filling of the orbitals or slight distortion can give a site a gradient or an asymmetry that the structure's symmetry forbids. Where it makes a site's atoms differ, the largest is given. An NQR line leaves out the hyperfine field of that order, which would split it."], "caution": "Some of these results are doubtful; see the notes after them.", "structure": {"cell": {"a": 11.158, "b": 12.104, "c": 12.643}, "sites": [["Ba", "8l", 0, 0.2999, 0.2261], ["Ba", "8m", 0.2056, 0, 0.1668], ["Ba", "8n", 0.2804, 0.3208, 0], ["In", "4g", 0, 0.1322, 0], ["In", "4i", 0, 0, 0.3791], ["Bi", "2b", 0, 0.5, 0.5], ["Bi", "2d", 0.5, 0, 0.5]], "relaxed_in": "r²SCAN", "starting_structure": "a calculated one from the Alexandria database"}, "values": {"sites": {"Ba1": {"Vzz_1e21_V_per_m2": 8.69, "asymmetry": 0.39, "isotope": "137Ba", "quadrupole_coupling_size_MHz": 49.6, "highest_NQR_line_MHz": 25.4}, "Ba2": {"Vzz_1e21_V_per_m2": -6.43, "asymmetry": 0.09, "isotope": "137Ba", "quadrupole_coupling_size_MHz": 36.7, "highest_NQR_line_MHz": 18.4}, "Ba3": {"Vzz_1e21_V_per_m2": -12.5, "asymmetry": 0.01, "isotope": "137Ba", "quadrupole_coupling_size_MHz": 71.2, "highest_NQR_line_MHz": 35.6}, "In1": {"Vzz_1e21_V_per_m2": -7.43, "asymmetry": 0.49, "isotope": "115In", "quadrupole_coupling_size_MHz": 139, "highest_NQR_line_MHz": 22.6}, "In2": {"Vzz_1e21_V_per_m2": 6.05, "asymmetry": 0.11, "isotope": "115In", "quadrupole_coupling_size_MHz": 113, "highest_NQR_line_MHz": 18.8}, "Bi1": {"Vzz_1e21_V_per_m2": 22.8, "asymmetry": 0.96, "Vzz_axis": "along b", "isotope": "209Bi", "quadrupole_coupling_size_MHz": 233, "highest_NQR_line_MHz": 35.8}, "Bi2": {"Vzz_1e21_V_per_m2": -25.9, "asymmetry": 0.22, "Vzz_axis": "along b", "isotope": "209Bi", "quadrupole_coupling_size_MHz": 264, "highest_NQR_line_MHz": 43.8}}}, "ground_state": {"method": "r²SCAN", "program": "dft", "energy_above_hull_meV_per_atom": 86, "magnetic_order": "ferromagnetic", "kind_of_order_is_decided_in_this_method": false}, "notes_on_the_results": {"notes": ["By Löwdin's projections, Bi1's p orbital along the axis of Vzz holds 1.31 electrons, and the two across it 1.34 each on average; Bi2's p orbital along the axis of Vzz holds 1.31 electrons, and the two across it 1.29 each on average. These counts move charge from anions to cations, so they compare only between sites with like neighbours, and to about 0.03 electron. In our tests an imbalance of under 0.2 electron followed the gradient poorly.", "At Ba1, Ba2, Ba3, In1 and In2, a coarser mesh of k-points may change the gradient by up to a quarter, or by 0.04 × 10²¹ V/m² where it is small.", "Where the asymmetry is near 1, Vzz's sign and axis say little.", "The remaining notes are on the crystal's structure and ground state.", "The magnetic order is undecided, since a rougher run with opposed spins, which are slight within the atomic spheres, ended near or below parallel spins and wasn't followed up. DFT often gives a metal weak moments that the real one lacks, so this one's may not be real."]}, "run_times": {"this_property": ["r²SCAN single point with electric field gradients (18 atoms, 6×6×6 k-mesh, spin-polarised, 800 eV cutoff): 16 min on 16 vCPUs (Intel Xeon).", "r²SCAN single point with electric field gradients (18 atoms, 96 k-points, spin-polarised, 800 eV cutoff): 7.3 min on 32 vCPUs (Intel Xeon).", "r²SCAN single point (18 atoms, 96 k-points, spin-polarised): 2.5 min on 16 vCPUs (AMD EPYC).", "Together these used 8.8 vCPU-hours."]}}